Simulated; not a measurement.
{"formula": "YCd4O(BO3)3", "space_group": "Cm", "property": "the gap and the moments in HISS, a hybrid with two range separations", "method": {"name": "a middle-range hybrid, starting from the crystal as relaxed in r²SCAN", "program": "dft", "run_in": "HISS", "in_general": "HISS has exact exchange only at middle range (Lucero et al., 2012). Spin–orbit coupling and zero-point motion are left out. Allowing for those, in our tests it usually beat HSE06 in main-group semiconductors above 1.5 eV (tetrahedral ones mostly within 0.3), copper and silver halides, and wide-gap ionic crystals, though there it stays too narrow. Narrower gaps were too wide, and transition-metal oxides' by up to 3 eV. The DFT code gives the levels and the moments, and our own scripts find the band edges among them.", "caveats": ["The authors of HISS fitted its three parameters partly to the band gaps of a small set of solids, and this crystal may have been among them."]}, "notes": ["The DFT code calculated the crystal as relaxed in r²SCAN, with no atom moved, in HISS, which has exact exchange only at middle range, on PBE: at most 36%, where two electrons are 0.8 Å apart, and none where they meet or are far apart."], "structure": {"cell": {"a": 7.924, "b": 15.726, "c": 3.491, "beta": 99.99}, "sites": [["Y", "2a", 0.0006, 0, -0.0041], ["Cd", "4b", 0.1401, 0.3882, 0.3351], ["Cd", "4b", 0.2615, 0.184, 0.6337], ["B", "2a", 0.3693, 0, 0.7062], ["B", "4b", 0.4513, 0.3039, 0.0868], ["O", "2a", 0.195, 0, 0.5832], ["O", "2a", 0.8236, 0, 0.4231], ["O", "4b", 0.0879, 0.1417, 0.0681], ["O", "4b", 0.2901, 0.324, 0.8919], ["O", "4b", 0.4556, 0.0763, 0.7671], ["O", "4b", 0.476, 0.2323, 0.3129]], "relaxed_in": "r²SCAN", "starting_structure": "a measured one from the Crystallography Open Database"}, "values": {"band_gap_by_HISS_in_eV": 4.69, "excess_of_the_least_direct_gap_over_the_band_gap_by_HISS_in_eV": 0.18}, "notes_on_the_results": {"notes": ["Band gap (HISS): 4.69 eV, indirect, from the zone-boundary point k = (0, 1, 0) to Γ. The least direct gap is 4.87 eV, at Γ. r²SCAN's own gap is 2.66 eV, and its least direct gap is 2.81 eV. Here k is in the reciprocal axes of the conventional cell."]}, "run_times": {"this_calculation": ["HISS single point with band energies (18 atoms, 48 k-points, bands at 3 k-points): 9.8 min on 16 vCPUs (AMD EPYC)."]}}